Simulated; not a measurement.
{"reaction": "Ge(OEt)4 → Ge(OH)(OEt)3 + C2H4", "what": "Loss of an alkene from OEt in tetraethoxygermane, in the gas", "ligands": {"OEt": "ethoxo", "OH": "hydroxo"}, "about": "Each species is calculated as one uncharged molecule in vacuum, in its lowest form found, whatever its form in a real solid, liquid or vapour. Molecules are chosen to fill series, and some have never been made.", "series": ["Loss of an alkene from OEt in M(OEt)4, in the gas", "Loss of an alkene from X in GeX4, in the gas", "Loss of an alkene from OEt in Ge(OEt)Z3, in the gas"], "method": {"program": "The DFT code, in Gaussian basis sets, with all electrons and scalar relativity (X2C).", "structures": "Shapes, conformers and spins were searched with the learned potential OrbMol-v2. The lowest few of each spin were then relaxed in PBE0-D3(BJ), which also gave the harmonic vibrations. That used x2c-TZVPPall on C and H, and the energies' basis on other atoms.", "energies": "Single points on those structures, each with a search for lower electronic states, in x2c-TZVPPall (quadruple zeta from K on) with added diffuse functions, and with no counterpoise correction. Open shells are unrestricted, and so is a singlet where that lowers it. Each species has the spin that is lowest in ωB97M-V, which is the main method. ωB97M(2) is a double hybrid.", "CCSD(T)": "On restricted Hartree–Fock orbitals, in x2c-TZVPPall, plus MP2's change on going to x2c-QZVPPall with added diffuse functions. Hf to Hg instead have cc-pwCVTZ-PP and cc-pwCVQZ-PP, with core potentials. The valence is correlated, with any shells just under it, and the rest is frozen. It isn't extrapolated to a complete basis.", "thermal_terms": "An ideal gas at 1 bar, of rigid rotors with PBE0-D3(BJ)'s unscaled harmonic vibrations. The entropy of modes under about 100 cm⁻¹ is damped by Grimme's formula. Only one conformer counts, so entropies and free energies of floppy molecules are rough. All the methods share these terms, and the spin–orbit shift.", "charges_and_bond_orders": "Intrinsic charges and spin populations come from the DFT code's own form of intrinsic atomic orbitals, and bond orders are Wiberg–Mayer indices in similar orbitals.", "spin_orbit_coupling": "Only degenerate radicals' first-order lowering is counted, from their PBE0 orbitals, or for a free atom from the DFT code's built-in PBE atom."}, "check_against_measurements": "This kind of step is unchecked, as the check had no such case. On 16 measured enthalpies of reductive elimination (of H2, CH4, SiH4 or a halogen, mostly from groups 13 and 14), ωB97M-V is off by a mean of 11 kJ/mol (3.7%), and passes the marks that were set beforehand.", "check_of_the_search": "Of 139 random reactions that were searched again, with 2.5 times the effort and other random starts, 0 of 263 species and 2 of 32 saddles came out over 4 kJ/mol lower. The largest fall in a barrier was 41 kJ/mol (13%). The reaction enthalpies moved by a mean of 0.1 kJ/mol (0.04%). That leaves out 1 whose repeat hadn't ended.", "products_less_reactants": {"enthalpy_at_298_K_kJ_per_mol": {"ωB97M-V": 58.1, "PBE0-D3(BJ)": 68.7, "r²SCAN-D4": 62.8, "ωB97M(2)": 58.3, "CCSD(T)": 52.8}, "agreement": "The 5 values agree on its sign. They span 16 kJ/mol, or 27% of ωB97M-V's.", "its_parts_kJ_per_mol": {"ωB97M-V electronic energy": 70.4, "spin–orbit shift": 0.0, "PBE0-D3(BJ) zero-point energy": -16.1, "heating to 298 K": 3.8}, "PBE0-D3(BJ)_entropy_at_298_K_J_per_mol_K": 184, "ωB97M-V_Gibbs_energy_at_1_bar_kJ_per_mol": {"298 K": 3, "500 K": -36, "700 K": -75}, "D3(BJ)_dispersion's_part_of_PBE0's_value_kJ_per_mol": 14.3}, "barrier": {"path": "One step, in the reactant's spin, in which a hydrogen moves from the alkyl group's second carbon to the ligand's donor atom, whose bond to that group breaks. No other mechanism was searched, and one may be faster.", "search": "It's the lowest found in 48 tries with the learned potential OrbMol-v2, refined in PBE0-D3(BJ). Only the potential's own saddle, which lies close by, was followed downhill to both sides.", "check_against_measurements": "This kind of step is unchecked, as the check had no such case. A check on 9 measured activation energies (of β-hydride elimination from alkyls of B, Al and Ga, and of the decay of SiH4, Si2H6 and GeH4) missed its marks, as only 5 gave a saddle in PBE0. With ωB97M-V added for such saddles, 9 of the same cases give one, and ωB97M-V is off by a mean of 10 kJ/mol (6.3%), and most on Si2H6, whose saddle lies under its products. Its changes between like molecules are 83% off, and too few are clear for a verdict.", "from_the_separate_reactants_to_the_saddle_without_tunnelling": {"enthalpy_at_298_K_kJ_per_mol": {"ωB97M-V": 255.5, "PBE0-D3(BJ)": 251.2, "r²SCAN-D4": 236.2, "ωB97M(2)": 255.0, "CCSD(T)": 258.2}, "agreement": "The 5 values agree on its sign. They span 22 kJ/mol, or 9% of ωB97M-V's.", "its_parts_kJ_per_mol": {"ωB97M-V electronic energy": 276.7, "spin–orbit shift": 0.0, "PBE0-D3(BJ) zero-point energy": -21.5, "heating to 298 K": 0.3}, "PBE0-D3(BJ)_entropy_at_298_K_J_per_mol_K": 13, "ωB97M-V_Gibbs_energy_at_1_bar_kJ_per_mol": {"298 K": 252, "500 K": 249, "700 K": 246}, "D3(BJ)_dispersion's_part_of_PBE0's_value_kJ_per_mol": 1.5}, "saddle_in_PBE0-D3(BJ)": {"imaginary_wavenumber_cm⁻¹": 1802, "breaking": [{"bond": "C–H", "length_Å": 1.328, "order": 0.44}, {"bond": "O–C", "length_Å": 1.995, "order": 0.39}], "forming": [{"bond": "O–H", "length_Å": 1.343, "order": 0.31}], "moving_hydrogen's_intrinsic_charge_e": 0.35, "centre's_intrinsic_charge_e": 1.61, "atoms_Å": "Ge 0.000 0.000 0.000; C -2.082 -2.335 -1.166; C -0.852 -2.600 -0.327; O 0.178 -1.653 -0.561; H -2.533 -1.373 -0.909; H -1.829 -2.319 -2.227; H -2.831 -3.113 -0.999; H -1.115 -2.617 0.735; H -0.424 -3.574 -0.579; C -0.112 2.207 -3.149; C 0.067 2.679 -1.846; O -0.846 1.090 -1.058; H -0.909 2.623 -3.753; H -0.619 1.257 -2.371; H 0.740 1.793 -3.673; H 1.000 2.527 -1.317; H -0.633 3.369 -1.396; C 2.670 -0.014 2.201; C 2.679 -0.115 0.692; O 1.638 0.642 0.093; H 1.750 -0.431 2.614; H 2.744 1.029 2.516; H 3.517 -0.562 2.621; H 3.615 0.285 0.292; H 2.612 -1.162 0.379; C -0.680 2.082 2.602; C -1.550 0.968 2.061; O -0.789 -0.123 1.574; H -0.027 1.712 3.394; H -1.298 2.885 3.008; H -0.049 2.503 1.815; H -2.185 0.567 2.855; H -2.209 1.353 1.275"}}, "rates": {"method": "Transition-state theory for this one path, with no tunnelling or recrossing. It's capped where the step or its reverse would outrun the collisions of hard spheres 5 Å across. It's the forward rate alone, in the high-pressure limit, so a small molecule at a reactor's pressure can be far slower, and a surface far faster. The rates aren't checked against measurements, and an error of 10 kJ/mol changes one 8-fold at 300 °C. The methods share their entropies, whose error can be tenfold too, and isn't in the spread.", "200 °C": {"log10_of_the_rate_per_s": {"ωB97M-V": -14.5, "PBE0-D3(BJ)": -14.0, "r²SCAN-D4": -12.4, "ωB97M(2)": -14.5, "CCSD(T)": -14.8}, "spread_across_methods_in_powers_of_ten": 2.4, "in_ωB97M-V": {"set_by": "the saddle", "ΔH_kJ_per_mol": 256, "log10_of_the_prefactor_of_exp(−ΔH/RT)_per_s": 13.8}}, "300 °C": {"log10_of_the_rate_per_s": {"ωB97M-V": -9.5, "PBE0-D3(BJ)": -9.1, "r²SCAN-D4": -7.7, "ωB97M(2)": -9.5, "CCSD(T)": -9.7}, "spread_across_methods_in_powers_of_ten": 2.0, "in_ωB97M-V": {"set_by": "the saddle", "ΔH_kJ_per_mol": 257, "log10_of_the_prefactor_of_exp(−ΔH/RT)_per_s": 13.9}}, "400 °C": {"log10_of_the_rate_per_s": {"ωB97M-V": -6.0, "PBE0-D3(BJ)": -5.6, "r²SCAN-D4": -4.5, "ωB97M(2)": -5.9, "CCSD(T)": -6.2}, "spread_across_methods_in_powers_of_ten": 1.7, "in_ωB97M-V": {"set_by": "the saddle", "ΔH_kJ_per_mol": 257, "log10_of_the_prefactor_of_exp(−ΔH/RT)_per_s": 14.0}}}, "species": [{"species": "Ge(OEt)4", "name": "tetraethoxygermane", "formula": "C8H20GeO4", "spin": "singlet", "starts_relaxed": {"by the learned potential": 68, "by DFT, until clearly higher": 2}, "in_PBE0-D3(BJ)": {"bonds_to_the_centre": [{"ligand": "OEt", "count": 4, "distances_Å": {"Ge–O": 1.752}, "bond_order": 0.78, "relaxed_force_constant_N_per_m": 402, "ligand's_intrinsic_charge_e": -0.41}], "angles_degrees": {"O–Ge–O": [106, 117]}, "centre's_charge_e": {"intrinsic": 1.63, "Bader": 2.48}, "dipole_moment_D": 0.06, "highest_filled_level_eV": -7.91, "orbital_gap_eV": 7.76, "zero_point_energy_kJ_per_mol": 744.1, "entropy_at_298_K_J_per_mol_K": 571, "strongest_harmonic_infrared_bands_[cm⁻¹,km/mol]": [[666, 173], [1100, 391], [1130, 527], [3042, 233], [3123, 145]], "atoms_Å": "Ge 0.000 0.000 0.000; C -1.976 -2.227 -1.523; C -0.792 -2.561 -0.645; O 0.233 -1.580 -0.719; H -2.458 -1.302 -1.198; H -1.663 -2.101 -2.561; H -2.718 -3.028 -1.479; H -1.113 -2.692 0.393; H -0.330 -3.497 -0.969; C -0.188 0.978 -3.213; C -0.391 1.858 -2.001; O -0.959 1.151 -0.907; H 0.204 1.566 -4.046; H -1.131 0.524 -3.521; H 0.523 0.175 -3.001; H 0.556 2.318 -1.701; H -1.093 2.664 -2.229; C 2.676 -0.603 1.888; C 2.718 -0.104 0.463; O 1.597 0.705 0.136; H 1.815 -1.256 2.051; H 2.607 0.232 2.587; H 3.579 -1.174 2.116; H 3.595 0.530 0.307; H 2.788 -0.946 -0.233; C -0.611 1.785 2.774; C -1.557 0.796 2.132; O -0.873 -0.273 1.493; H 0.037 1.286 3.495; H -1.174 2.564 3.293; H 0.020 2.267 2.024; H -2.192 0.329 2.890; H -2.212 1.304 1.418"}}, {"species": "Ge(OH)(OEt)3", "name": "triethoxy(hydroxy)germane", "formula": "C6H16GeO4", "spin": "singlet", "starts_relaxed": {"by the learned potential": 64, "by DFT, until clearly higher": 3}, "in_PBE0-D3(BJ)": {"bonds_to_the_centre": [{"ligand": "OH", "count": 1, "distances_Å": {"Ge–O": 1.754}, "bond_order": 0.8, "relaxed_force_constant_N_per_m": 412, "ligand's_intrinsic_charge_e": -0.42}, {"ligand": "OEt", "count": 3, "distances_Å": {"Ge–O": 1.746}, "bond_order": 0.79, "relaxed_force_constant_N_per_m": 413, "ligand's_intrinsic_charge_e": -0.41}], "angles_degrees": {"O–Ge–O": [105, 106, 108, 115, 116]}, "centre's_charge_e": {"intrinsic": 1.66, "Bader": 2.49}, "dipole_moment_D": 0.94, "highest_filled_level_eV": -8.0, "orbital_gap_eV": 7.68, "zero_point_energy_kJ_per_mol": 593.9, "entropy_at_298_K_J_per_mol_K": 536, "strongest_harmonic_infrared_bands_[cm⁻¹,km/mol]": [[734, 116], [920, 110], [1100, 242], [1109, 123], [1128, 238]], "atoms_Å": "Ge 0.000 0.000 0.000; O 1.720 0.042 0.341; H 1.989 -0.723 0.853; C 0.921 0.596 -3.132; C -0.461 0.150 -2.714; O -0.443 -0.669 -1.551; H 0.867 1.168 -4.061; H 1.573 -0.264 -3.290; H 1.375 1.235 -2.371; H -0.917 -0.463 -3.495; H -1.108 1.017 -2.551; C -0.840 3.870 0.812; C -0.319 2.488 1.113; O -0.579 1.653 -0.008; H -1.913 3.843 0.619; H -0.657 4.536 1.657; H -0.343 4.282 -0.068; H -0.814 2.081 2.003; H 0.756 2.518 1.317; C -3.041 -0.482 1.407; C -2.001 -1.538 1.110; O -0.675 -1.040 1.236; H -2.986 0.338 0.686; H -2.897 -0.070 2.407; H -4.044 -0.912 1.353; H -2.153 -1.955 0.109; H -2.079 -2.360 1.826"}}, {"species": "C2H4", "name": "ethylene", "formula": "C2H4", "smiles": "C=C", "spin": "singlet"}], "run_times": ["search over shapes, conformers and spins, with the learned potential OrbMol-v2, 3 runs (6 to 33 atoms): 14 to 1,166 s each on 4 vCPUs (AMD EPYC).", "PBE0-D3(BJ) relaxations and vibrations, in the DFT code, 2 runs (27 to 33 atoms): 189 to 287 s each on 16 vCPUs (AMD EPYC).", "single points in four functionals, with PBE0's charges and bond orders, in the DFT code, 3 runs (27 to 33 atoms): 76 to 103 s each on 16 vCPUs (AMD EPYC).", "PBE0-D3(BJ) relaxations and vibrations, in the DFT code (6 atoms): 10 s on 4 vCPUs (AMD EPYC).", "single points in four functionals, with PBE0's charges and bond orders, in the DFT code (6 atoms): 17 s on 4 vCPUs (AMD EPYC).", "CCSD(T) in a triple-zeta basis, and MP2 in a quadruple-zeta one, in the DFT code (33 atoms): 69 s on one H200.", "CCSD(T) in a triple-zeta basis, and MP2 in a quadruple-zeta one, in the DFT code, 2 runs (27 to 33 atoms): 45 to 58 s each on one H100.", "CCSD(T) in a triple-zeta basis, and MP2 in a quadruple-zeta one, in the DFT code (6 atoms): 5 s on 4 vCPUs (AMD EPYC).", "search for the saddle point, with the learned potential OrbMol-v2 (33 atoms): 1,232 s on 4 vCPUs (AMD EPYC).", "PBE0-D3(BJ) saddle search and vibrations, in the DFT code (33 atoms): 137 s on 16 vCPUs (AMD EPYC)."]}